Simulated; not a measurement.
{"formula": "La3AuN", "space_group": "Pnma", "property": "relaxed structure and formation energy", "method": {"name": "r²SCAN+rVV10", "program": "our DFT code"}, "notes": ["A learned potential took the relaxation's first steps, and DFT finished it. No distortion of lower symmetry was looked for, except any that an order of spins or orbitals brings, so the crystal may be unstable against one.", "The values with spin–orbit coupling rest on a further run, with no atom moved. All the others leave it out. In our tests on six compounds, our DFT code and VASP differed by 0.01 eV per atom on average in the coupling's effect on the formation energy.", "The hull is built from a list of measured and predicted phases of these elements, in the same method. Most of those were relaxed by a learned potential and then loosely by DFT, which in a few left the potential's cell as it was.", "In our tests the cohesive energies of 22 transition metals missed by 0.4 eV per atom on average, and a compound carries its elements' errors in proportion.", "The states at the Fermi level are averaged over about 0.1 eV.", "A label such as La1 counts that element's sites, in the structure's order.", "The formation energy is relative to double hcp La, fcc Au and N₂ molecules.", "Our list of phases has no other structure of this formula, so none was compared."], "values": {"formation_energy_eV_per_atom": -1.044, "energy_above_hull_meV_per_atom": 0, "cohesive_energy_eV_per_atom": 5.3, "band_gap_eV": 0.0, "states_at_fermi_level_per_eV_per_atom": 0.56, "unenhanced_sommerfeld_coefficient_mJ_per_K2_per_mol_of_atoms": 1.31, "density_g_per_cm3": 8.23, "volume_Å3_per_atom": 25.33, "magnetic_order": "none", "formation_energy_with_spin_orbit_eV_per_atom": -1.061, "band_gap_with_spin_orbit_eV": 0.0, "states_at_fermi_level_with_spin_orbit_per_eV_per_atom": 0.56, "dimensions_of_bonding": 3, "is_polar": false, "nearest_neighbours_Å": {"La–N": 2.58, "La–Au": 3.06}, "neighbours": {"La1": "2 N at 2.61 Å (149° apart), 2 Au at 3.06 and 3.14 Å and 8 La at 3.64 to 3.71 Å", "La2": "2 N at 2.58 and 2.60 Å (151° apart), 3 Au (1 at 3.07, 1 at 3.22 and 1 at 3.58 Å) and 8 La at 3.64 to 3.71 Å", "Au": "8 La at 3.06 to 3.58 Å", "N": "6 La (2 at 2.58, 2 at 2.60 and 2 at 2.61 Å) [NLa₆ octahedron]"}, "lowest_mixture_of_other_formulas": [{"formula": "La2Au", "space_group": "Pnma", "share_of_atoms": 0.48, "formation_energy_eV_per_atom": -0.61, "structure_is_from": "the Materials Project"}, {"formula": "La6N5", "space_group": "C2/m", "share_of_atoms": 0.44, "formation_energy_eV_per_atom": -1.466, "structure_is_from": "Alexandria"}, {"formula": "LaAu", "space_group": "Cmcm", "share_of_atoms": 0.08, "formation_energy_eV_per_atom": -0.87, "structure_is_from": "the Materials Project"}], "energy_above_that_mixture_meV_per_atom": -36}, "structure": {"cell": {"a": 7.243, "b": 10.065, "c": 6.95}, "sites": [["La", "4c", 0.0242, 0.25, 0.097], ["La", "8d", 0.2104, 0.0478, 0.7041], ["Au", "4c", 0.4411, 0.25, 0.971], ["N", "4a", 0, 0, 0]], "relaxed_in": "r²SCAN+rVV10", "before_relaxation": {"source": "a calculated one from the Open Quantum Materials Database", "space_group": "Pnma", "cell": {"a": 7.281, "b": 10.084, "c": 6.983}, "sites": [["La", "4c", 0.0241, 0.25, 0.0948], ["La", "8d", 0.211, 0.0467, 0.7034], ["Au", "4c", 0.4408, 0.25, 0.9711], ["N", "4a", 0, 0, 0]]}}, "notes_on_the_results": {"notes": ["The relaxed crystal is itself among the listed phases, one from OQMD.", "No lower state came from starting with parallel spins."], "on_the_method": {"known_error": "On compounds with a large volume per atom in our tests, it missed measured formation enthalpies by 0.06 eV per atom and volumes by 1.7% on average. Its competing phases and elements may have used any of our builds. Put on one zero, their energies agreed within 0.13 meV per atom in nine of ten, but about one magnetic run in fifty ended in another state."}}, "run_times": {"relaxation_and_ground_state": ["The learned potential PET-MAD, first guess at the structure, which DFT may not use (20 atoms): 13 s on 4 vCPUs (Intel Xeon).", "Our DFT code, r²SCAN+rVV10 single point, 5 runs (20 atoms): from 32 s (24 k-points, spin-polarised) to 2.0 min (200 k-points) on 4 vCPUs, summing to 6.1 min.", "Our DFT code, r²SCAN+rVV10 relaxation (20 atoms, 90 k-points, 6 steps): 1.9 min on 4 vCPUs (Intel Xeon Platinum 8124M).", "Our DFT code, r²SCAN+rVV10 single point with band energies (20 atoms, 96 k-points, bands at 114 k-points): 3.0 min on 4 vCPUs (Intel Xeon Platinum 8488C).", "Our DFT code, r²SCAN+rVV10 single point with density of states (20 atoms, 54 k-points, 432-point k-mesh for the density of states): 70 s on 4 vCPUs (AMD EPYC 9R45).", "Our DFT code, r²SCAN+rVV10+SOC single point with density of states (20 atoms, 54 k-points, 432-point k-mesh for the density of states): 2.0 min on 16 vCPUs (AMD EPYC).", "Together these used 82 vCPU-minutes."]}}